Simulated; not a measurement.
{"formula": "Zr2SiAs3", "space_group": "P-4m2", "property": "Bader charges", "method": {"name": "r²SCAN, with Bader's analysis of the density", "program": "our DFT code", "known_error": "In our tests on over 100 crystals, our DFT code's and VASP's mean charges of an element differed by 0.01 e in the median, and by about 0.3 e at most, in perchlorates, where our DFT code's match a calculation with all the electrons."}, "notes": ["Sites are numbered by element in the order of the structure's list, and are given only where an element's atoms differ by 0.05 e or more.", "A Bader charge is not an oxidation state: in a salt it's usually smaller, and in an alloy it also counts how the atoms share the space.", "Our own script averages the atoms' charges, and gives any maximum of the density on a bond between two like atoms of a non-metal or metalloid to those atoms.", "Electrons between the atoms, as in an electride, count as an atom's unless the density has a maximum there."], "structure": {"cell": {"a": 3.668, "c": 8.272}, "sites": [["Zr", "2g", 0, 0.5, 0.2645], ["Si", "1a", 0, 0, 0], ["As", "1b", 0.5, 0.5, 0], ["As", "2g", 0, 0.5, 0.6146]], "relaxed_in": "r²SCAN", "starting_structure": "a calculated one, made by putting other elements into a structure from the Materials Project or the Crystallography Open Database and relaxing it with the learned potential PET-OMat"}, "values": {"mean_charges_e": {"Zr": 1.65, "Si": -0.24, "As": -1.02}, "charges_of_unlike_sites_e": {"As1": -0.95, "As2": -1.06}, "mean_basin_volumes_Å3": {"Zr": 13.6, "Si": 17.2, "As": 22.3}}, "ground_state": {"method": "r²SCAN", "program": "our DFT code", "energy_above_hull_meV_per_atom": 33, "magnetic_order": "none"}, "run_times": {"this_property": ["Our DFT code, r²SCAN single point with Bader charges (6 atoms, 768 k-points): 20 s on 4 vCPUs (AMD EPYC)."]}}